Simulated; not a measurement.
{"material": "Ti₂Ga on ZnO(0001)", "family": "contacts to zinc oxide and gallium oxide", "design": {"semiconductor": "ZnO", "face": "(0001)", "contact": "Ti2Ga"}, "name": "Ti₂Ga on ZnO(0001)", "semiconductor": "ZnO", "semiconductor_face": "(0001)", "contact": "Ti2Ga", "contact_structure": "relaxed from COD 1522382", "contact_space_group": "P6_3/mmc", "spin": "none, so any magnetic order is left out", "terminating_element": null, "segregated_element": null, "method": "Periodic cells of alternating semiconductor and contact, each with two interfaces and its own orientation of the contact, which takes the strain. The learned potential PET-MAD chose each cell's endings and arrangement. Our DFT code then relaxed all but the semiconductor's middle in r²SCAN (PAW, 480 eV). A barrier joins r²SCAN's Fermi level to the bulk's HSE06 band edges through the electrostatic potential in that middle, with spin–orbit coupling in the valence edge. It is the named face's, and the interface energy is the mean of that face's and the opposite one's. The interface energy is against the bulk semiconductor and the strained contact, whose strain energy is the learned potential's, at the chemical potentials given, which are in the middle of any range that is left free, and against the pure element for any added atoms. That with no reservoir has each cell at the potentials that favour it least, of those that the two crystals allow. A relaxation has settled once its forces are under 0.12 eV/Å and the next step promises under 0.03 eV, or once they are under 0.35 eV/Å and two steps have gained under 0.03 eV.", "check_against_measurements": {"summary": "This method failed its comparison with measurements on such contacts. Against published electron barriers of 28 contacts on ZnO and β-Ga₂O₃, it was 0.57 eV off (root mean square), and 0.28 eV too low on average. The difference between two contacts was 0.75 eV off, which is worse than the 0.25 eV of predicting none, as it makes barriers vary with the metal far more than measured ones do. Compounds and interface energies are unchecked. That comparison came before the search was made to favour stoichiometric faces, and a rerun of most of its cases was still worse than predicting none. The calculated gaps of ZnO and β-Ga₂O₃ are only 2.50 and 4.19 eV, against a measured 3.35 (as quoted in Allen's thesis, University of Canterbury, 2008) and 4.88 (as quoted by Mock et al., Physical Review B 96, 245205, 2017), so hole barriers are probably too low. So these values are this method's, and aren't known to be a real contact's.", "properties": {}}, "notes": ["on this polar face the barrier is rough, as the potential's slope in the semiconductor's middle is followed in a straight line to the face", "every interface is clean and at 0 K; the search lets the outer 3 to 4 Å of each crystal mix, which for a reactive metal can take up most or all of the contact, as that may be only 11 Å thick", "the search is short and can miss the lowest arrangement, and the barriers have no image lowering or band bending", "the k-mesh is shifted to leave out the zone's centre, so states at a band's very edge aren't sampled; a negative barrier means that the Fermi level lies in the band, and its size is rough", "VASP supplied the band edges' small steps from the k-mesh to the true extrema, and the spin–orbit shift", "in choosing the cells, any more or less O than a stoichiometric face has was priced at whichever end of the semiconductor's range of chemical potentials favours it least", "the search could add or remove outer atoms, so the element that meets the contact needn't be the one that usually ends this face"], "caution": "Some of these results are doubtful; see the notes after them.", "electron_barrier_eV": -1.0, "hole_barrier_eV": 3.5, "hse06_band_gap_eV": 2.5, "interface_energy_J_per_m2": -3.46, "interface_energy_with_no_reservoir_J_per_m2": -1.11, "values_are": "means over the cells", "cells_without_a_result": 0, "barrier_standard_error_eV": 0.27, "barrier_standard_error_is": "from the 0.27 eV by which such a contact's cells usually scatter", "chemical_potentials_against_the_elements_eV": {"Zn": -1.64, "O": -1.64, "Ti": -0.35, "Ga": -0.69}, "cells": [{"contact_face": "(10-10)", "contact_strains_percent": [2.8, -4.1], "area_angstrom2": 72.7, "formula": "Ga18O76Ti41Zn64", "electron_barrier_eV": -1.0, "hole_barrier_eV": 3.5, "interface_energy_J_per_m2": -3.46, "rough_electron_barrier_at_the_opposite_face_eV": 0.25, "k_mesh": [6, 2, 1], "largest_force_eV_per_angstrom": 0.071, "relaxation_settled": true, "thickest_mixed_layer_angstrom": 1.1, "contact_atoms": 59, "contact_atoms_over_3.6_angstrom_from_the_semiconductors": 24, "structure_from_the_learned_potential": {"lattice_angstrom": [[0.0, 5.61, 0.0], [-12.955, 0.0, 0.0], [4.144, 0.533, 35.781]], "species": ["Ga", "Ga", "Ga", "Ti", "Ti", "Ti", "Ga", "Ga", "Ga", "Ti", "O", "O", "O", "O", "Ti", "Ti", "O", "O", "Ti", "Ti", "Ti", "Ti", "O", "Ti", "O", "Zn", "O", "O", "Zn", "Zn", "Zn", "Zn", "Zn", "Zn", "Zn", "O", "O", "O", "O", "O", "O", "O", "O", "Zn", "Zn", "Zn", "Zn", "Zn", "Zn", "Zn", "Zn", "O", "O", "O", "O", "O", "O", "O", "O", "Zn", "Zn", "Zn", "Zn", "Zn", "Zn", "Zn", "Zn", "O", "O", "O", "O", "O", "O", "O", "O", "Zn", "Zn", "Zn", "Zn", "Zn", "Zn", "Zn", "Zn", "O", "O", "O", "O", "O", "O", "O", "O", "Zn", "Zn", "Zn", "Zn", "Zn", "Zn", "Zn", "Zn", "O", "O", "O", "O", "O", "O", "O", "O", "Zn", "Zn", "Zn", "Zn", "Zn", "Zn", "Zn", "Zn", "O", "O", "O", "O", "O", "O", "O", "O", "Zn", "Zn", "Zn", "Zn", "Zn", "Zn", "Zn", "Zn", "Zn", "O", "O", "Zn", "O", "Zn", "Zn", "Zn", "O", "O", "O", "Zn", "O", "Zn", "O", "Zn", "Ti", "O", "O", "O", "O", "O", "Ti", "O", "O", "O", "O", "O", "Ti", "Ti", "Ti", "Ti", "Ti", "Ga", "Ti", "Ti", "Ga", "Ga", "Ti", "Ti", "Ga", "Ti", "Ga", "Ga", "Ti", "Ti", "Ti", "Ti", "Ti", "Ti", "Ga", "Ga", "Ga", "Ti", "Ti", "Ti", "Ti", "Ti", "Ti", "Ga", "Ga", "Ga", "Ti", "Ti", "Ti", "Ti", "Ti", "Ti"], "cartesian_positions_angstrom": [[-8.588, 2.319, -15.79], [-12.864, 2.886, -15.543], [-3.907, 2.364, -15.516], [-4.639, 5.22, -15.323], [-12.626, 5.609, -15.043], [-7.871, 4.913, -14.728], [-6.31, 2.347, -14.762], [-2.158, 5.115, -14.631], [-10.139, 0.465, -14.472], [-10.408, 3.263, -13.916], [-4.958, 4.956, -13.452], [-8.545, 3.594, -13.105], [-12.93, 0.31, -13.031], [-7.205, 0.051, -12.887], [-8.33, 1.639, -12.778], [-0.358, 4.008, -12.695], [-11.827, 2.836, -12.693], [-1.922, 2.896, -12.653], [-6.485, 3.816, -12.55], [-5.378, 1.056, -12.443], [-1.71, 1.046, -12.389], [-3.406, 4.214, -12.34], [-4.762, 2.83, -12.239], [-11.322, 1.063, -12.211], [-3.486, 0.573, -11.911], [-9.471, 4.881, -11.575], [-7.033, 2.22, -11.436], [-3.244, 3.901, -10.431], [-11.641, 4.86, -10.14], [-1.465, 4.872, -10.13], [-10.086, 1.792, -10.082], [-0.051, 1.708, -10.084], [-4.92, 4.862, -9.982], [-2.648, 1.994, -9.98], [-6.364, 1.206, -9.911], [-11.351, 4.681, -8.213], [-9.727, 1.873, -8.203], [-1.577, 4.704, -8.161], [-3.232, 1.863, -8.137], [-8.085, 4.688, -8.207], [-6.496, 1.827, -8.141], [-0.008, 1.89, -8.113], [-4.866, 4.666, -8.058], [-8.112, 2.867, -7.593], [-9.665, 5.576, -7.583], [-11.325, 2.831, -7.513], [-4.868, 2.771, -7.507], [-3.216, 5.597, -7.487], [-12.925, 0.018, -7.464], [-1.608, 2.851, -7.462], [-6.56, 5.531, -7.42], [-9.723, 0.004, -5.591], [-11.328, 2.815, -5.558], [-6.482, -0.004, -5.484], [-8.105, 2.802, -5.594], [-3.232, -0.0, -5.535], [-4.864, 2.796, -5.549], [0.009, 0.007, -5.522], [-1.62, 2.813, -5.522], [-11.314, 4.681, -4.897], [0.013, 1.883, -4.893], [-8.124, 4.658, -4.905], [-9.705, 1.86, -4.915], [-4.854, 4.665, -4.896], [-6.5, 1.881, -4.902], [-1.614, 4.686, -4.885], [-3.248, 1.869, -4.893], [-11.336, 4.675, -2.929], [0.0, 1.87, -2.929], [-8.097, 4.675, -2.929], [-9.716, 1.87, -2.929], [-4.858, 4.675, -2.929], [-6.478, 1.87, -2.929], [-1.619, 4.675, -2.929], [-3.239, 1.87, -2.929], [-9.716, 0.0, -2.296], [-11.336, 2.805, -2.296], [-6.478, 0.0, -2.296], [-8.097, 2.805, -2.296], [-3.239, 0.0, -2.296], [-4.858, 2.805, -2.296], [0.0, 0.0, -2.296], [-1.619, 2.805, -2.296], [-9.716, 0.0, -0.316], [-11.336, 2.805, -0.316], [-6.478, 0.0, -0.316], [-8.097, 2.805, -0.316], [-3.239, 0.0, -0.316], [-4.858, 2.805, -0.316], [0.0, 0.0, -0.316], [-1.619, 2.805, -0.316], [-11.336, 4.675, 0.316], [0.0, 1.87, 0.316], [-8.097, 4.675, 0.316], [-9.716, 1.87, 0.316], [-4.858, 4.675, 0.316], [-6.478, 1.87, 0.316], [-1.619, 4.675, 0.316], [-3.239, 1.87, 0.316], [-11.336, 4.675, 2.296], [0.0, 1.87, 2.296], [-8.097, 4.675, 2.296], [-9.716, 1.87, 2.296], [-4.858, 4.675, 2.296], [-6.478, 1.87, 2.296], [-1.619, 4.675, 2.296], [-3.239, 1.87, 2.296], [-9.716, 0.0, 2.929], [-11.336, 2.805, 2.929], [-6.478, 0.0, 2.929], [-8.097, 2.805, 2.929], [-3.239, 0.0, 2.929], [-4.858, 2.805, 2.929], [0.0, 0.0, 2.929], [-1.619, 2.805, 2.929], [-9.732, -0.006, 4.912], [-11.327, 2.824, 4.945], [-6.496, -0.037, 4.952], [-8.127, 2.802, 4.919], [-3.227, -0.003, 4.93], [-4.864, 2.801, 4.93], [0.022, 0.017, 4.952], [-1.603, 2.82, 4.94], [-11.318, 4.68, 5.568], [0.021, 1.889, 5.52], [-8.156, 4.656, 5.523], [-9.729, 1.84, 5.533], [-4.843, 4.673, 5.476], [-6.51, 1.862, 5.432], [-1.595, 4.69, 5.498], [-3.228, 1.874, 5.462], [-3.201, 0.08, 8.064], [-3.25, 1.898, 7.47], [-9.712, 1.784, 7.517], [-9.698, 5.619, 8.392], [-8.179, 4.654, 7.553], [-6.53, 5.566, 7.838], [-4.923, 2.76, 7.958], [0.042, 5.657, 8.034], [-11.311, 4.706, 7.605], [0.019, 1.923, 7.57], [-4.818, 4.7, 7.545], [-11.265, 2.816, 8.13], [-1.587, 4.745, 7.538], [-1.622, 2.85, 8.058], [-6.532, 1.825, 7.44], [-8.154, 2.764, 8.106], [-3.842, 4.052, 10.443], [-5.3, 2.928, 9.923], [-10.47, 2.984, 9.985], [-2.282, 3.036, 9.949], [-7.716, 2.891, 10.008], [-5.148, 0.006, 10.541], [-6.418, 1.54, 10.874], [-2.632, 0.095, 10.452], [-7.706, 0.169, 10.434], [-10.238, 0.176, 10.372], [-12.862, 2.971, 10.508], [-12.866, 0.216, 10.672], [-6.587, 4.27, 10.903], [-11.418, 4.353, 11.064], [-11.424, 1.619, 11.058], [-1.424, 1.613, 11.05], [-1.247, 4.374, 11.121], [-8.985, 2.942, 11.479], [-8.925, 0.154, 12.043], [-3.978, 0.277, 12.273], [-4.777, 3.064, 12.672], [-12.879, 2.948, 12.992], [-10.452, 2.987, 13.586], [-7.211, 2.928, 13.439], [-6.625, 0.152, 13.578], [-2.378, 3.053, 13.468], [-1.799, 0.247, 13.643], [-10.955, 0.19, 13.728], [-12.946, 4.398, 15.176], [-4.48, 4.438, 14.932], [-8.736, 4.463, 15.112], [-12.945, 1.598, 15.209], [-4.496, 1.622, 14.902], [-8.719, 1.55, 15.187], [-10.826, 3.009, 16.315], [-2.246, 3.014, 16.13], [-6.601, 3.009, 16.058], [-10.799, 0.208, 16.388], [-2.312, 0.203, 16.186], [-6.56, 0.177, 16.324], [-13.045, 2.971, 17.649], [-4.485, 3.096, 17.42], [-8.625, 3.105, 17.685], [-13.057, 0.196, 17.712], [-4.42, 0.255, 17.722], [-8.654, 0.245, 17.926], [-2.293, 4.381, 18.706], [-6.372, 4.61, 19.153], [-10.936, 4.437, 18.854], [-2.307, 1.546, 18.694], [-6.575, 1.761, 18.811], [-10.771, 1.627, 18.976]]}, "structure_relaxed_in_r2scan": {"lattice_angstrom": [[0.0, 5.61, 0.0], [-12.955, 0.0, 0.0], [4.087, 0.466, 35.805]], "species": ["Ga", "Ga", "Ga", "Ti", "Ti", "Ti", "Ga", "Ga", "Ga", "Ti", "O", "O", "O", "O", "Ti", "Ti", "O", "O", "Ti", "Ti", "Ti", "Ti", "O", "Ti", "O", "Zn", "O", "O", "Zn", "Zn", "Zn", "Zn", "Zn", "Zn", "Zn", "O", "O", "O", "O", "O", "O", "O", "O", "Zn", "Zn", "Zn", "Zn", "Zn", "Zn", "Zn", "Zn", "O", "O", "O", "O", "O", "O", "O", "O", "Zn", "Zn", "Zn", "Zn", "Zn", "Zn", "Zn", "Zn", "O", "O", "O", "O", "O", "O", "O", "O", "Zn", "Zn", "Zn", "Zn", "Zn", "Zn", "Zn", "Zn", "O", "O", "O", "O", "O", "O", "O", "O", "Zn", "Zn", "Zn", "Zn", "Zn", "Zn", "Zn", "Zn", "O", "O", "O", "O", "O", "O", "O", "O", "Zn", "Zn", "Zn", "Zn", "Zn", "Zn", "Zn", "Zn", "O", "O", "O", "O", "O", "O", "O", "O", "Zn", "Zn", "Zn", "Zn", "Zn", "Zn", "Zn", "Zn", "Zn", "O", "O", "Zn", "O", "Zn", "Zn", "Zn", "O", "O", "O", "Zn", "O", "Zn", "O", "Zn", "Ti", "O", "O", "O", "O", "O", "Ti", "O", "O", "O", "O", "O", "Ti", "Ti", "Ti", "Ti", "Ti", "Ga", "Ti", "Ti", "Ga", "Ga", "Ti", "Ti", "Ga", "Ti", "Ga", "Ga", "Ti", "Ti", "Ti", "Ti", "Ti", "Ti", "Ga", "Ga", "Ga", "Ti", "Ti", "Ti", "Ti", "Ti", "Ti", "Ga", "Ga", "Ga", "Ti", "Ti", "Ti", "Ti", "Ti", "Ti"], "cartesian_positions_angstrom": [[-8.539, 2.269, -15.781], [-12.882, 2.833, -15.567], [-3.865, 2.469, -15.524], [-4.628, 5.286, -15.237], [-12.594, 5.559, -15.09], [-7.822, 4.885, -14.746], [-6.249, 2.337, -14.766], [-2.133, 5.001, -14.624], [-10.133, 0.37, -14.451], [-10.374, 3.212, -13.977], [-4.944, 4.991, -13.35], [-8.553, 3.595, -13.055], [-13.0, 0.32, -13.088], [-7.188, 0.078, -12.902], [-8.379, 1.614, -12.785], [-0.373, 4.048, -12.571], [-11.853, 2.866, -12.83], [-1.926, 2.947, -12.593], [-6.506, 3.84, -12.562], [-5.388, 1.145, -12.492], [-1.658, 1.087, -12.265], [-3.38, 4.298, -12.275], [-4.778, 2.87, -12.194], [-11.376, 1.087, -12.252], [-3.477, 0.624, -11.896], [-9.603, 4.839, -11.7], [-7.058, 2.211, -11.427], [-3.29, 3.931, -10.37], [-11.647, 4.756, -10.177], [-1.461, 4.884, -10.108], [-10.064, 1.848, -10.147], [-0.054, 1.75, -10.099], [-4.977, 4.832, -9.923], [-2.678, 2.025, -9.979], [-6.469, 1.121, -9.946], [-11.36, 4.68, -8.22], [-9.722, 1.874, -8.235], [-1.576, 4.698, -8.13], [-3.234, 1.855, -8.109], [-8.084, 4.696, -8.137], [-6.504, 1.818, -8.166], [0.01, 1.883, -8.113], [-4.87, 4.655, -7.994], [-8.113, 2.859, -7.615], [-9.686, 5.588, -7.61], [-11.311, 2.828, -7.535], [-4.879, 2.751, -7.513], [-3.211, 5.588, -7.486], [-12.92, 0.018, -7.468], [-1.6, 2.834, -7.477], [-6.546, 5.55, -7.401], [-9.73, 0.005, -5.587], [-11.326, 2.812, -5.559], [-6.484, -0.003, -5.453], [-8.106, 2.797, -5.588], [-3.228, -0.006, -5.516], [-4.867, 2.786, -5.535], [0.012, 0.004, -5.512], [-1.615, 2.806, -5.519], [-11.313, 4.676, -4.908], [0.018, 1.882, -4.904], [-8.132, 4.657, -4.922], [-9.705, 1.859, -4.926], [-4.852, 4.659, -4.906], [-6.504, 1.884, -4.904], [-1.609, 4.678, -4.895], [-3.244, 1.866, -4.904], [-11.336, 4.675, -2.929], [0.0, 1.87, -2.929], [-8.097, 4.675, -2.929], [-9.716, 1.87, -2.929], [-4.858, 4.675, -2.929], [-6.478, 1.87, -2.929], [-1.619, 4.675, -2.929], [-3.239, 1.87, -2.929], [-9.716, 0.0, -2.296], [-11.336, 2.805, -2.296], [-6.478, 0.0, -2.296], [-8.097, 2.805, -2.296], [-3.239, 0.0, -2.296], [-4.858, 2.805, -2.296], [0.0, 0.0, -2.296], [-1.619, 2.805, -2.296], [-9.716, 0.0, -0.316], [-11.336, 2.805, -0.316], [-6.478, 0.0, -0.316], [-8.097, 2.805, -0.316], [-3.239, 0.0, -0.316], [-4.858, 2.805, -0.316], [0.0, 0.0, -0.316], [-1.619, 2.805, -0.316], [-11.336, 4.675, 0.316], [0.0, 1.87, 0.316], [-8.097, 4.675, 0.316], [-9.716, 1.87, 0.316], [-4.858, 4.675, 0.316], [-6.478, 1.87, 0.316], [-1.619, 4.675, 0.316], [-3.239, 1.87, 0.316], [-11.336, 4.675, 2.296], [0.0, 1.87, 2.296], [-8.097, 4.675, 2.296], [-9.716, 1.87, 2.296], [-4.858, 4.675, 2.296], [-6.478, 1.87, 2.296], [-1.619, 4.675, 2.296], [-3.239, 1.87, 2.296], [-9.716, 0.0, 2.929], [-11.336, 2.805, 2.929], [-6.478, 0.0, 2.929], [-8.097, 2.805, 2.929], [-3.239, 0.0, 2.929], [-4.858, 2.805, 2.929], [0.0, 0.0, 2.929], [-1.619, 2.805, 2.929], [-9.714, 0.004, 4.898], [-11.31, 2.827, 4.93], [-6.484, -0.03, 4.943], [-8.126, 2.817, 4.91], [-3.221, 0.011, 4.905], [-4.848, 2.821, 4.918], [0.031, 0.028, 4.959], [-1.602, 2.829, 4.925], [-11.291, 4.685, 5.562], [0.026, 1.92, 5.525], [-8.143, 4.67, 5.546], [-9.716, 1.843, 5.555], [-4.82, 4.69, 5.517], [-6.495, 1.882, 5.422], [-1.609, 4.7, 5.514], [-3.222, 1.876, 5.494], [-3.171, 0.105, 8.216], [-3.235, 1.89, 7.482], [-9.693, 1.79, 7.527], [-9.68, 5.642, 8.46], [-8.163, 4.69, 7.569], [-6.494, 5.592, 7.815], [-4.901, 2.782, 7.964], [0.061, 5.675, 7.869], [-11.27, 4.722, 7.588], [0.041, 1.964, 7.578], [-4.784, 4.733, 7.564], [-11.233, 2.84, 8.158], [-1.589, 4.755, 7.542], [-1.625, 2.864, 8.09], [-6.516, 1.853, 7.41], [-8.129, 2.786, 8.1], [-3.852, 4.024, 10.492], [-5.308, 2.92, 9.89], [-10.518, 2.999, 10.003], [-2.268, 3.024, 9.958], [-7.73, 2.86, 9.996], [-5.183, -0.02, 10.618], [-6.415, 1.527, 10.883], [-2.639, 0.104, 10.446], [-7.717, 0.162, 10.531], [-10.267, 0.165, 10.396], [-12.877, 2.965, 10.682], [-12.884, 0.222, 10.97], [-6.622, 4.234, 10.912], [-11.444, 4.372, 11.149], [-11.415, 1.604, 11.12], [-1.452, 1.61, 11.104], [-1.294, 4.366, 11.209], [-9.019, 2.939, 11.42], [-8.932, 0.142, 12.125], [-4.021, 0.202, 12.278], [-4.836, 3.004, 12.703], [-12.861, 2.945, 13.031], [-10.388, 2.954, 13.564], [-7.32, 2.967, 13.418], [-6.608, 0.164, 13.64], [-2.402, 3.086, 13.46], [-1.885, 0.247, 13.691], [-11.009, 0.17, 13.742], [-12.984, 4.397, 15.17], [-4.476, 4.431, 14.976], [-8.767, 4.507, 15.169], [-12.995, 1.573, 15.197], [-4.435, 1.559, 14.922], [-8.745, 1.48, 15.174], [-10.85, 2.989, 16.272], [-2.277, 2.982, 16.147], [-6.596, 2.983, 16.032], [-10.871, 0.23, 16.413], [-2.322, 0.149, 16.265], [-6.527, 0.167, 16.376], [-13.04, 2.921, 17.636], [-4.512, 3.093, 17.455], [-8.649, 3.043, 17.647], [-13.064, 0.17, 17.801], [-4.434, 0.226, 17.87], [-8.679, 0.208, 17.89], [-2.267, 4.339, 18.75], [-6.457, 4.522, 19.182], [-10.913, 4.394, 18.816], [-2.279, 1.55, 18.674], [-6.635, 1.712, 18.873], [-10.756, 1.584, 19.12]]}}], "notes_on_the_results": {"notes": ["in cell 1 one or more of the contact's atoms have at least four O neighbours, as in their oxide, which the mixed layer's thickness can miss; the barrier is that of this reacted interface", "in cell 1 the two interfaces together hold much more O than the semiconductor's formula gives, as the search could add and remove atoms; a real contact with less O to draw on could have another barrier", "at electron barriers under 0.37 eV the Fermi level is inside r²SCAN's own conduction band, whose electrons may hold the barrier up", "a negative interface energy may mean that the two crystals gain by reacting, or may come from where a free chemical potential was put in its range. The barrier is that of the arrangements found, and another search could give a different one", "the search could add or remove atoms at the chemical potentials given, as if from a reservoir, and the interface energy includes what that gained; had the two crystals been their only source, with pure elements left over, the same cells would give −1.11 J/m², or less if those elements reacted in turn"]}, "run_times": ["structure search with the learned potential PET-MAD, 2 runs (199 atoms): 957 to 1,478 s each on 16 vCPUs (AMD EPYC).", "r²SCAN relaxation in our DFT code (199 atoms): 630 s on 16 vCPUs (AMD EPYC).", "r²SCAN single point in our DFT code (199 atoms): 1,281 s on 16 vCPUs (AMD EPYC)."]}